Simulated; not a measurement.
{"formula": "La2Cu2O2TeS", "space_group": "P4mm", "property": "point defect", "of": {"defect": "Mn on Cu's site"}, "method": {"name": "DD-RSH-CAM supercell at one k-point, with the atoms held where r²SCAN left them after a search in PBEsol, and corrected for its size", "program": "VASP 6.6.1, with our DFT code for the band gap and the permittivities, and pydefect 0.10.1 for the correction", "known_error": "Only four levels of V to Ni in semiconductors were checked, which were 0.5 eV from measured ones on average and up to 1.2."}, "notes": ["Charges from +4 to −2 were calculated, in a supercell of 64 atoms whose images lie 11.5 Å apart. There, at one mean-value k-point, away from Γ, VASP relaxed 41 defect structures with PBEsol, and then, with r²SCAN, the best at each charge that the defect held. A relaxation stops, often at its first step in the second functional, once it is predicted to gain under 4 meV more in the first or 8 meV in the second, and that gain is counted. One that runs out of steps may have up to 50 meV left. The size correction (after Kumagai and Oba) uses a static permittivity of 17 to 23 by axis.", "Where Mn has a partly filled d or f shell, its levels are less sure, since its structures and spins come from semilocal functionals, and a hybrid too can misplace such a shell. Much of the conduction-band bottom lies on La, whose 4f levels r²SCAN misplaces, so the defect's levels are less sure than usual.", "Only the nearest neighbours are listed, so longer bonds may be left out.", "The remaining notes are on the crystal's structure and ground state.", "r²SCAN puts Cu's and Ag's filled d levels too high, so such a compound's gap is typically 0.6 to 1.1 eV too narrow, and can close.", "With spin–orbit coupling a gap in r²SCAN is usually too narrow, so it needn't be nearer the real one than the gap without."], "structure": {"cell": {"a": 4.075, "c": 9.011}, "sites": [["La", "1a", 0, 0, 0], ["La", "1b", 0.5, 0.5, 0.2725], ["Cu", "2c", 0.5, 0, 0.6798], ["O", "2c", 0.5, 0, 0.1371], ["Te", "1a", 0, 0, 0.488], ["S", "1b", 0.5, 0.5, 0.8194]], "relaxed_in": "r²SCAN", "starting_structure": "a calculated one from the Open Quantum Materials Database"}, "values": {"host_band_gap_eV": 2.59, "stable_charges": [1, 0], "transition_levels": [{"charges": "+1/0", "above_valence_band_eV": 2.15, "below_conduction_band_eV": 0.43}]}, "ground_state": {"method": "r²SCAN", "program": "our DFT code", "energy_above_hull_meV_per_atom": 25, "magnetic_order": "none"}, "notes_on_the_results": {"notes": ["VASP then ran DD-RSH-CAM on six of the defect's structures and on the perfect cell, with the atoms held. Those are the states that were stable in r²SCAN or might become so, with any other spin that lay lowest in PBEsol but that neither of the two could hold, and the hybrid hasn't tested any other charge. The valence-band top is the perfect cell's highest level, moved by r²SCAN's step from its k-point to the true top, and the gap of 2.6 eV is DD-RSH-CAM's by our DFT code. These values leave out spin–orbit coupling, which narrows the ground state's gap by 0.13 eV. DD-RSH-CAM's share of exact exchange falls from 100% at short range to 14% at long range, which is the inverse of the crystal's electronic permittivity, and is half way between at 0.4 Å. In our tests DD-RSH-CAM gives Cu₂O its measured gap, but makes those of CuCl, CuBr and CuI 0.5 to 0.8 eV too wide.", "As the Fermi level rises through the gap, the defect's charge goes from +1 to 0. (+1/0) lies 2.15 eV above the valence-band top and 0.43 eV below the conduction-band bottom. No negative state was found to be stable in the gap (though the crossing (0/−1) lies only 0.02 eV inside the conduction band).", "Counting from the valence-band top, the study from r²SCAN's energies, in HSE06's gap of 2.3 eV, has (+1/0) at 1.59 eV; (0/−1) at 1.99 eV. That puts (+1/0) 0.72 eV and (0/−1) 0.31 eV below HSE06's conduction-band bottom.", "At a charge of +1, with five unpaired electrons and 96% of the atoms' spin on one Mn, it has 2 S at 2.42 Å, 2 Te at 2.66 Å and 4 Cu at 2.94 Å, where Cu had 2 S at 2.39 Å, 2 Te at 2.67 Å and 4 Cu at 2.88 Å. At a charge of 0, with four unpaired electrons and 94% of the atoms' spin on one Mn, it has 2 S at 2.40 to 2.44 Å, 2 Te at 2.69 to 2.78 Å and 4 Cu at 2.77 to 3.05 Å, where Cu had 2 S at 2.39 Å, 2 Te at 2.67 Å and 4 Cu at 2.88 Å.", "In DD-RSH-CAM some of the charge is in a band at a charge of +4 and +2, so those are left out."]}, "run_times": {"this_property": ["Our DFT code, r²SCAN DFPT permittivity and Born charges with their ground state (8 atoms, 100 k-points, 324-point k-mesh for the density and further k-points of its own for the field's response): 74 s on 4 vCPUs (AMD EPYC).", "Our DFT code, RPA@r²SCAN dielectric matrix at one q-point with its ground state (8 atoms, 4 k-points, 1,343 empty bands, 150 eV screening cutoff): 19 s on 16 vCPUs (AMD EPYC).", "Our DFT code, DD-RSH-CAM single point (8 atoms, 64 k-points): 52 s on 16 vCPUs (Intel Xeon).", "Our DFT code, DD-RSH-CAM's screened stand-in single point with band energies (8 atoms, 64 k-points, bands at 1 k-point): 54 s on 16 vCPUs (AMD EPYC).", "Our DFT code, r²SCAN single point (8 atoms, 64 k-points): 10 s on 4 vCPUs (AMD EPYC).", "Our DFT code, HSE06 single point with band energies (8 atoms, 64 k-points, bands at 1 k-point): 45 s on 16 vCPUs (AMD EPYC).", "Our DFT code, r²SCAN single point with band energies (8 atoms, 128 k-points, bands at 4 k-points): 12 s on 4 vCPUs (AMD EPYC).", "Our DFT code, r²SCAN DFPT Γ-point phonons, permittivity and Born charges with their ground state (8 atoms, 100 k-points, 324-point k-mesh for the density and further k-points of its own for the field's response): 37 s on 16 vCPUs (AMD EPYC).", "pydefect, finite-size charge corrections, 45 runs: 2 to 3 s each on 4 vCPUs, summing to 1.7 min.", "Its runs, timed or not, include those on the perfect crystal, and the semilocal search for the defect's structures."]}}